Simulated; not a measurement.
{"formula": "IrP3O9", "space_group": "P-1", "property": "spin–orbit splittings at the band edges", "method": {"name": "r²SCAN with spin–orbit coupling", "program": "dft", "known_error": "In our tests on 11 semiconductors with no atom heavier than tellurium, r²SCAN's split-off energies were typically 5% under the measured ones (in Carrier and Wei, arXiv:cond-mat/0403409), while its gaps are usually too narrow, and its spin splittings have had only one test against measurement (Sakano et al., arXiv:1205.3005)."}, "notes": ["The bands, and so the gap, were made self-consistent with spin–orbit coupling, with no atom moved.", "The crystal has an inversion, which with time reversal keeps every level twofold, so no band's spins are split.", "Coordinates of k are in the reciprocal axes of the conventional cell.", "The remaining notes are on the crystal's structure and ground state.", "In our tests on compounds of Rh, Ir, Pd, Pt or Au with oxygen or a halogen, the gap in r²SCAN was typically 30 to 50% narrower than HSE06's, which may itself be too wide.", "With spin–orbit coupling a gap in r²SCAN is usually too narrow, so it needn't be nearer the real one than the gap without."], "structure": {"cell": {"a": 5.012, "b": 7.053, "c": 10.382, "alpha": 98.48, "beta": 92.13, "gamma": 92.15}, "sites": [["Ir", "1a", 0, 0, 0], ["Ir", "1g", 0, 0.5, 0.5], ["P", "2i", 0.2363, 0.3076, 0.2303], ["P", "2i", 0.4767, 0.0478, 0.8202], ["P", "2i", 0.4997, 0.3349, 0.6411], ["O", "2i", 0.0858, 0.2925, 0.3505], ["O", "2i", 0.0904, 0.2688, 0.1003], ["O", "2i", 0.1873, 0.0789, 0.8429], ["O", "2i", 0.2042, 0.3538, 0.6254], ["O", "2i", 0.3297, 0.8779, 0.0689], ["O", "2i", 0.3385, 0.6613, 0.4769], ["O", "2i", 0.3807, 0.5133, 0.2387], ["O", "2i", 0.452, 0.8608, 0.3062], ["O", "2i", 0.485, 0.1721, 0.2305]], "relaxed_in": "r²SCAN", "starting_structure": "a calculated one from the Materials Project"}, "values": {"r²SCAN_gap_without_the_coupling_eV": 2.77, "r²SCAN_gap_with_the_coupling_eV": 2.62, "valence_top_at": "zone-boundary point k = (0.5, −0.5, 0.5)", "conduction_bottom_at": "zone-boundary point k = (0, 0.5, −0.5)", "valence_spin_splitting_meV": 0, "valence_spin_splitting_coefficient_α_eV_Å": 0, "conduction_spin_splitting_meV": 0, "conduction_spin_splitting_coefficient_α_eV_Å": 0}, "ground_state": {"method": "r²SCAN", "program": "dft", "energy_above_hull_meV_per_atom": 0, "magnetic_order": "none"}, "notes_on_the_results": {"notes": ["Without the coupling, the valence edge at the zone-boundary point k = (0.5, −0.5, 0.5) has three levels within 273 meV. With it, the second pair of levels there lies 181 meV lower than the first, and the third 590 meV lower. The closest fit to one threefold level has a split-off energy of 462 meV. That doesn't count as a value, since without the coupling another level lies only 112 meV beyond them, and may be among those pairs.", "Without the coupling, the conduction edge isn't a threefold level that lies clear of the other bands, so it gets no split-off energy."]}, "run_times": {"this_property": ["r²SCAN+SOC single point with band energies (26 atoms, 30 k-points, with a search for the band edges over many further k-points): 25 s on 16 vCPUs (AMD EPYC)."]}}